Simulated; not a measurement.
{"formula": "BaPr2PdO5", "space_group": "P4/mbm", "property": "effective masses", "method": {"name": "r²SCAN without spin–orbit coupling or phonons, as the bare bands' conductivity masses, averaged over each edge's carriers at 300 K", "program": "Our DFT code and BoltzTraP2 26.3.1"}, "notes": ["A carrier's mass is the harmonic mean over directions.", "The distance to the next band is the least at one k-point, among the states within 0.1 eV of the edge.", "Real 4f levels, which are left out, can lie within the gap, and then take the place of a band edge.", "Coordinates of k are in the reciprocal axes of the conventional cell.", "The remaining notes are on the crystal's structure and ground state.", "Pr is calculated as trivalent, with its 4f electrons held in the core, so their moment and levels are left out. Its PAW file is pslibrary's, regenerated with an added f projector that was set by agreement with VASP.", "Pr's filled 4f level can really lie above the anions' bands, and narrow the gap greatly.", "The gap in r²SCAN is usually too narrow, unless a real 4f level lies inside it."], "caution": "Some of these results are doubtful; see the notes after them.", "values": {"electron_mass_mₑ": 3.3, "electron_masses_by_direction_mₑ": {"in the ab plane": 3.1, "along c": 3.7}, "electron_density_of_states_mass_mₑ": 9.1, "effective_density_of_conduction_states_at_300_K_per_cm3": 6.8e+20, "conduction_bottom_at": "near k = (0.27, 0.26, 0.5)", "distance_to_the_next_conduction_band_eV": 0.0, "hole_mass_mₑ": 3.8, "hole_masses_by_direction_mₑ": {"in the ab plane": 5.2, "along c": 2.5}, "hole_density_of_states_mass_mₑ": 13, "effective_density_of_valence_states_at_300_K_per_cm3": 1.2e+21, "valence_top_at": "Z", "distance_to_the_next_valence_band_eV": 0.0}, "structure": {"cell": {"a": 6.822, "c": 5.936}, "sites": [["Ba", "2a", 0, 0, 0], ["Pr", "4h", 0.1724, 0.6724, 0.5], ["Pd", "2d", 0, 0.5, 0], ["O", "2b", 0, 0, 0.5], ["O", "8k", 0.3596, 0.8596, 0.2481]], "relaxed_in": "r²SCAN", "starting_structure": "a measured one from the Crystallography Open Database"}, "ground_state": {"method": "r²SCAN", "program": "our DFT code", "energy_above_hull_meV_per_atom": 0, "magnetic_order_without_4f_moments": "none"}, "notes_on_the_results": {"notes": ["Two bands meet at the valence top."], "on_the_method": {"known_error": "We have no test on bands as narrow as its electrons' and holes', whose masses depend strongly on the functional, and whose real carriers often hop as small polarons."}}, "run_times": {"this_property": ["Our DFT code, r²SCAN single point with band energies, 2 runs (18 atoms, 36 k-points): 10 s (bands at 1 k-point) and 15 s (bands at 30 k-points) on 4 vCPUs (AMD EPYC).", "Our DFT code, r²SCAN single point with band energies, 5 runs (18 atoms, 36 k-points): from 9 s (bands at 64 k-points) to 32 s (bands at 320 k-points) on 16 vCPUs, summing to 99 s.", "BoltzTraP2, band interpolation and Boltzmann transport (18 atoms, 8 bands, 474 irreducible k-points): 10 s on 4 vCPUs (AMD EPYC).", "Together these used 29 vCPU-minutes."]}}